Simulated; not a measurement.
{"film": "amorphous InGaZnO₄ of low density (5.53 g/cm³)", "defect": "none", "method": "Plane-wave PAW DFT in VASP 6.6.1, with the potentials In_d, Ga_d_GW, Zn, O and H, at 450 eV, in a periodic amorphous cell of about 72 metal atoms, made self-consistent at the one k-point (¼, ¼, ¼). Each run begins with a rough one in PBEsol, which in a charged cell gives a BRMIX warning, as it starts from neutral atoms. Every run is a single point at a structure that r²SCAN relaxed in our DFT code, in a cell that a learned potential had quenched. r²SCAN and LAK are meta-GGAs, and HSE06 is a screened hybrid. A shift is a core electron's binding energy, as XPS sees it, less its element's mean in the perfect cell. An initial-state shift has no hole, and is that of the depth of r²SCAN's 1s level, for the metals too. A shift with the hole comes from the cost in total energy of taking an electron from one atom's O 1s, In 3d, Ga 2p or Zn 2p shell and out of the cell, while the valence electrons relax, without spin, and the atoms and the other core electrons are held. That cost less the 1s level's depth is set against its mean over eight O, or two atoms of that metal, drawn at random from the perfect cell, and the difference is added to the initial-state shift. So a cell's drawn atoms of one element have the same mean shift in every method, and the methods' agreement on the metals is partly by construction. The crystals were relaxed in r²SCAN in VASP, and then run likewise. In, Ga and Zn count as bonded to O within 2.65, 2.35 and 2.5 Å, and to H within 2.45, 2.2 and 2.25, and H to O within 1.3.", "film's_making": "The film is modelled by 8 cubic, periodic and stoichiometric cells of 168 atoms, with no surface and no hydrogen of their own. A learned potential cooled each from a melt, at 10 K/ps from 1,900 to 700 K, in a swollen box that it then released, which left it less dense, with wider voids. r²SCAN relaxed the cells to zero pressure, though a cube keeps a shear stress of about 1 GPa, and aged them: it put a vacancy (neutral, and +2) or a proton at each O, or a hydride beside each metal atom, relaxed, undid that and relaxed again, and kept any form that was over 0.04 eV lower with no O–O or metal–metal bond. A wider search can still find lower ones. A sputtered or ALD film isn't made so, and its structure may differ.", "known_errors": "An initial-state shift can have the wrong sign beside a defect: in our first 450 or so defects, r²SCAN's hole added 0.4 to 1.0 eV at a hydroxyl, and took 0.3 to 1.0 eV from a metal with trapped electrons, 0.2 ± 0.1 from a hydride's metal and 0.1 ± 0.2 from an O beside a vacancy. Beside a charged defect that was alone, with no free carriers, the shifts would be roughly 0.2 eV higher for each positive charge and lower for each negative one, which can be 100% of them, and that isn't added. The few drawn atoms leave the zero of the shifts with a hole unsure by about 0.04 eV, or 8% of a shift of 0.5 eV. In five defects' cells, a cutoff of 600 eV or four k-points moved r²SCAN's shifts by at most 0.01 eV, or 2% of their mean size. Between gases, such shifts were within about 5% of those of PySCF with all electrons, though each metal had only two or three gases. No larger cell was tried, and no second code has repeated a film.", "lab_check": "Against hydroxyls' measured O 1s shifts in eight crystalline hydroxides and oxyhydroxides, r²SCAN's were 14% (0.16 eV) off on average, mostly too small, which passes our bar of 25%. LAK's and HSE06's were 12% off. In amorphous InGaZnO₄, ZnGa₂O₄ and ZnAl₂O₄, seven separations of O 1s from a metal's line, less the same in that metal's own oxide, were 92% (0.23 eV) off in r²SCAN, which misses that bar, though the sources themselves scatter by 0.1 to 0.3 eV. The shifts of metal–metal bonds in GaSe and InSe had the right sign and were 33% too small, but are too few for a test. No shift at a vacancy or a hydride was checked.", "series": "XPS shifts: perfect cells of amorphous InGaZnO₄ of low density (5.53 g/cm³)", "cell": {"name": "cell 2", "atoms": "In24 Ga24 Zn24 O96", "side_Å": 12.94, "film's_density_g/cm³": 5.53}, "atoms": [{"line": "In 3d of atom 8", "neighbours": "O at 2.09, 2.11, 2.17, 2.18, 2.21 and 2.47 Å; nearest metal Zn at 2.77 Å", "initial-state_shift_in_r²SCAN_eV": 0.16, "shift_with_the_hole_eV": {"r²SCAN": 0.18, "LAK": 0.18, "HSE06": 0.17}}, {"line": "In 3d of atom 19", "neighbours": "O at 2.16, 2.19, 2.21, 2.21, 2.23 and 2.32 Å; nearest metal Zn at 3.04 Å", "initial-state_shift_in_r²SCAN_eV": 0.2, "shift_with_the_hole_eV": {"r²SCAN": 0.18, "LAK": 0.17, "HSE06": 0.18}}, {"line": "Ga 2p of atom 26", "neighbours": "O at 1.82, 1.84, 1.85 and 1.86 Å; nearest metal Zn at 2.72 Å", "initial-state_shift_in_r²SCAN_eV": 0.0, "shift_with_the_hole_eV": {"r²SCAN": 0.03, "LAK": 0.02, "HSE06": 0.02}}, {"line": "Ga 2p of atom 38", "neighbours": "O at 1.91, 1.92, 1.95, 1.97 and 1.99 Å; nearest metal In at 3.09 Å", "initial-state_shift_in_r²SCAN_eV": 0.07, "shift_with_the_hole_eV": {"r²SCAN": 0.04, "LAK": 0.06, "HSE06": 0.06}}, {"line": "Zn 2p of atom 59", "neighbours": "O at 1.92, 1.96, 1.96 and 2.03 Å; nearest metal In at 2.91 Å", "initial-state_shift_in_r²SCAN_eV": 0.04, "shift_with_the_hole_eV": {"r²SCAN": -0.01, "LAK": -0.02, "HSE06": -0.01}}, {"line": "Zn 2p of atom 65", "neighbours": "O at 1.92, 1.99, 2.02 and 2.22 Å; nearest metal In at 2.95 Å", "initial-state_shift_in_r²SCAN_eV": -0.05, "shift_with_the_hole_eV": {"r²SCAN": 0.0, "LAK": 0.01, "HSE06": 0.0}}, {"line": "O 1s of atom 86", "neighbours_(and_how_many_O_each_metal_has)": "Ga at 1.87 Å (4 O), Zn at 1.88 Å (4 O), Ga at 2.07 Å (5 O), Zn at 2.20 Å (4 O)", "initial-state_shift_in_r²SCAN_eV": 0.5, "shift_with_the_hole_eV": {"r²SCAN": 0.49, "LAK": 0.49, "HSE06": 0.5}}, {"line": "O 1s of atom 94", "neighbours_(and_how_many_O_each_metal_has)": "Ga at 1.85 Å (4 O), Zn at 1.93 Å (4 O), In at 2.11 Å (5 O), Zn at 2.41 Å (5 O)", "initial-state_shift_in_r²SCAN_eV": -0.07, "shift_with_the_hole_eV": {"r²SCAN": -0.09, "LAK": -0.11, "HSE06": -0.09}}, {"line": "O 1s of atom 104", "neighbours_(and_how_many_O_each_metal_has)": "Ga at 1.91 Å (5 O), Zn at 1.92 Å (4 O), In at 2.13 Å (5 O)", "initial-state_shift_in_r²SCAN_eV": -0.43, "shift_with_the_hole_eV": {"r²SCAN": -0.57, "LAK": -0.58, "HSE06": -0.6}}, {"line": "O 1s of atom 114", "neighbours_(and_how_many_O_each_metal_has)": "Ga at 1.82 Å (4 O), Zn at 1.96 Å (4 O), In at 2.05 Å (5 O)", "initial-state_shift_in_r²SCAN_eV": 0.17, "shift_with_the_hole_eV": {"r²SCAN": 0.22, "LAK": 0.21, "HSE06": 0.22}}, {"line": "O 1s of atom 121", "neighbours_(and_how_many_O_each_metal_has)": "Ga at 1.82 Å (4 O), Zn at 1.99 Å (4 O), In at 2.10 Å (5 O)", "initial-state_shift_in_r²SCAN_eV": -0.54, "shift_with_the_hole_eV": {"r²SCAN": -0.56, "LAK": -0.57, "HSE06": -0.58}}, {"line": "O 1s of atom 137", "neighbours_(and_how_many_O_each_metal_has)": "Ga at 1.83 Å (5 O), In at 2.11 Å (6 O), In at 2.13 Å (5 O)", "initial-state_shift_in_r²SCAN_eV": -0.45, "shift_with_the_hole_eV": {"r²SCAN": -0.5, "LAK": -0.49, "HSE06": -0.49}}, {"line": "O 1s of atom 151", "neighbours_(and_how_many_O_each_metal_has)": "Ga at 1.85 Å (4 O), Ga at 1.87 Å (4 O), Zn at 2.02 Å (4 O)", "initial-state_shift_in_r²SCAN_eV": 0.29, "shift_with_the_hole_eV": {"r²SCAN": 0.4, "LAK": 0.41, "HSE06": 0.4}}, {"line": "O 1s of atom 160", "neighbours_(and_how_many_O_each_metal_has)": "Ga at 1.85 Å (4 O), Ga at 1.90 Å (4 O), In at 2.16 Å (6 O)", "initial-state_shift_in_r²SCAN_eV": 0.37, "shift_with_the_hole_eV": {"r²SCAN": 0.45, "LAK": 0.47, "HSE06": 0.47}}], "initial-state_shifts_of_all_its_atoms_in_r²SCAN_eV": {"In": {"atoms": 24, "standard_deviation": 0.19, "least": -0.34, "most": 0.41, "mean_by_neighbours,_where_three_or_more_have_them": {"the 12 with 5 O": 0.08, "the 12 with 6 O": -0.08}}, "Ga": {"atoms": 24, "standard_deviation": 0.24, "least": -0.64, "most": 0.54, "mean_by_neighbours,_where_three_or_more_have_them": {"the 18 with 4 O": 0.07, "the 6 with 5 O": -0.21}}, "Zn": {"atoms": 24, "standard_deviation": 0.39, "least": -0.72, "most": 1.05, "mean_by_neighbours,_where_three_or_more_have_them": {"the 15 with 4 O": 0.02, "the 7 with 5 O": -0.29}}, "O": {"atoms": 96, "standard_deviation": 0.35, "least": -0.81, "most": 0.8, "mean_by_neighbours,_where_three_or_more_have_them": {"the 9 with Ga2Zn": -0.03, "the 3 with Ga2Zn2": 0.68, "the 4 with GaZn2": -0.39, "the 11 with In2Ga": -0.25, "the 3 with In2Ga2": 0.05, "the 9 with In2GaZn": 0.37, "the 4 with In2Zn": -0.27, "the 6 with In2Zn2": -0.06, "the 4 with In3Zn": -0.12, "the 5 with InGa2": 0.24, "the 6 with InGa2Zn": 0.17, "the 13 with InGaZn": -0.1, "the 10 with InGaZn2": 0.06}}}, "mean_binding_energy_of_O_1s_less_a_metal_line's,_less_the_same_in_its_crystalline_oxide_eV": {"In 3d, against In₂O₃": {"r²SCAN": 0.26, "LAK": 0.25, "HSE06": 0.23}, "Ga 2p, against β-Ga₂O₃": {"r²SCAN": -0.2, "LAK": -0.19, "HSE06": -0.21}, "Zn 2p, against ZnO": {"r²SCAN": -0.32, "LAK": -0.3, "HSE06": -0.29}}, "mean_seconds_for_one_hole_on_16_vCPUs,_with_the_last_two_starting_from_r²SCAN's_orbitals": {"the start in PBEsol": 301, "r²SCAN": 458, "LAK": 520, "HSE06": 2877}, "run_times": ["r²SCAN ground state, with core levels and field gradients, in VASP (168 atoms): 1,280 s on 16 vCPUs (Intel Xeon).", "single points with a core hole in r²SCAN, then LAK, then HSE06, in VASP, 14 runs (168 atoms): 2,486 to 6,178 s each on 16 vCPUs (AMD EPYC, Intel Xeon).", "LAK ground state, with core levels and field gradients, in VASP (168 atoms): 743 s on 16 vCPUs (Intel Xeon).", "HSE06 ground state, with core levels and field gradients, in VASP (168 atoms): 2,677 s on 16 vCPUs (Intel Xeon)."]}